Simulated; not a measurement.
{"formula": "C17H14N2O4", "space_group": "P-1", "property": "electric field gradients and quadrupole couplings", "method": {"name": "r²SCAN+rVV10", "program": "dft", "known_error": "In our tests on 74 crystals, 83 quadrupole couplings of various elements lay typically 10% from the measured ones, and within 25% four times in five, though small ones can be far off."}, "notes": ["The gradients are for atoms at rest. Vzz is the tensor's principal value of largest size. A coupling is the size of eQVzz/h, for the isotope's tabulated quadrupole moment Q (Stone, IAEA, INDC(NDS)-0833, 2021). A site's number counts its element's sites in the structure's order.", "Our tests had no ²H, and no ¹⁴N in a molecule. Where water or a CH₃, NH₃ or NH₄ group turns, a measured coupling is an average, and can be far smaller.", "The remaining notes are on the crystal's structure and ground state.", "In a crystal of molecules, the gap in r²SCAN+rVV10 was typically 35 to 45% narrower than by G₀W₀ in our tests."], "values": {"sites": {"C1": {"Vzz_1e21_V_per_m2": 1.83, "asymmetry": 0.32}, "C2": {"Vzz_1e21_V_per_m2": 3.18, "asymmetry": 0.71}, "C3": {"Vzz_1e21_V_per_m2": 2.8, "asymmetry": 0.11}, "C4": {"Vzz_1e21_V_per_m2": -3.68, "asymmetry": 0.3}, "C5": {"Vzz_1e21_V_per_m2": 3.26, "asymmetry": 0.05}, "C6": {"Vzz_1e21_V_per_m2": 3.2, "asymmetry": 0.42}, "C7": {"Vzz_1e21_V_per_m2": 2.85, "asymmetry": 0.02}, "C8": {"Vzz_1e21_V_per_m2": 2.75, "asymmetry": 0.14}, "C9": {"Vzz_1e21_V_per_m2": 3.22, "asymmetry": 0.69}, "C10": {"Vzz_1e21_V_per_m2": 2.64, "asymmetry": 0.26}, "C11": {"Vzz_1e21_V_per_m2": -3.09, "asymmetry": 0.16}, "C12": {"Vzz_1e21_V_per_m2": 2.3, "asymmetry": 0.24}, "C13": {"Vzz_1e21_V_per_m2": 1.6, "asymmetry": 0.65}, "C14": {"Vzz_1e21_V_per_m2": 3.31, "asymmetry": 0.11}, "C15": {"Vzz_1e21_V_per_m2": -2.66, "asymmetry": 0.05}, "C16": {"Vzz_1e21_V_per_m2": 3.53, "asymmetry": 0.79}, "C17": {"Vzz_1e21_V_per_m2": 2.8, "asymmetry": 0.07}, "H1": {"Vzz_1e21_V_per_m2": 2.92, "asymmetry": 0.07, "isotope": "2H", "quadrupole_coupling_size_MHz": 0.202, "highest_NQR_line_MHz": 0.155}, "H2": {"Vzz_1e21_V_per_m2": 2.82, "asymmetry": 0.03, "isotope": "2H", "quadrupole_coupling_size_MHz": 0.195, "highest_NQR_line_MHz": 0.148}, "H3": {"Vzz_1e21_V_per_m2": 2.75, "asymmetry": 0.08, "isotope": "2H", "quadrupole_coupling_size_MHz": 0.19, "highest_NQR_line_MHz": 0.146}, "H4": {"Vzz_1e21_V_per_m2": 2.34, "asymmetry": 0.24, "isotope": "2H", "quadrupole_coupling_size_MHz": 0.162, "highest_NQR_line_MHz": 0.131}, "H5": {"Vzz_1e21_V_per_m2": 2.85, "asymmetry": 0.07, "isotope": "2H", "quadrupole_coupling_size_MHz": 0.197, "highest_NQR_line_MHz": 0.151}, "H6": {"Vzz_1e21_V_per_m2": 2.87, "asymmetry": 0.08, "isotope": "2H", "quadrupole_coupling_size_MHz": 0.198, "highest_NQR_line_MHz": 0.153}, "H7": {"Vzz_1e21_V_per_m2": 2.65, "asymmetry": 0.1, "isotope": "2H", "quadrupole_coupling_size_MHz": 0.183, "highest_NQR_line_MHz": 0.142}, "H8": {"Vzz_1e21_V_per_m2": 2.86, "asymmetry": 0.11, "isotope": "2H", "quadrupole_coupling_size_MHz": 0.198, "highest_NQR_line_MHz": 0.154}, "H9": {"Vzz_1e21_V_per_m2": 1.46, "asymmetry": 0.23, "isotope": "2H", "quadrupole_coupling_size_MHz": 0.101, "highest_NQR_line_MHz": 0.081}, "H10": {"Vzz_1e21_V_per_m2": 2.9, "asymmetry": 0.07, "isotope": "2H", "quadrupole_coupling_size_MHz": 0.2, "highest_NQR_line_MHz": 0.154}, "H11": {"Vzz_1e21_V_per_m2": 2.77, "asymmetry": 0.05, "isotope": "2H", "quadrupole_coupling_size_MHz": 0.191, "highest_NQR_line_MHz": 0.146}, "H12": {"Vzz_1e21_V_per_m2": 2.73, "asymmetry": 0.08, "isotope": "2H", "quadrupole_coupling_size_MHz": 0.189, "highest_NQR_line_MHz": 0.145}, "H13": {"Vzz_1e21_V_per_m2": 2.88, "asymmetry": 0.03, "isotope": "2H", "quadrupole_coupling_size_MHz": 0.199, "highest_NQR_line_MHz": 0.151}, "H14": {"Vzz_1e21_V_per_m2": 2.89, "asymmetry": 0.08, "isotope": "2H", "quadrupole_coupling_size_MHz": 0.2, "highest_NQR_line_MHz": 0.154}, "O1": {"Vzz_1e21_V_per_m2": 14.2, "asymmetry": 0.5, "isotope": "17O", "quadrupole_coupling_size_MHz": 8.77, "highest_NQR_line_MHz": 2.52}, "O2": {"Vzz_1e21_V_per_m2": 12.0, "asymmetry": 0.07, "isotope": "17O", "quadrupole_coupling_size_MHz": 7.42, "highest_NQR_line_MHz": 2.22}, "O3": {"Vzz_1e21_V_per_m2": -14.4, "asymmetry": 0.17, "isotope": "17O", "quadrupole_coupling_size_MHz": 8.92, "highest_NQR_line_MHz": 2.66}, "O4": {"Vzz_1e21_V_per_m2": 25.6, "asymmetry": 0.33, "isotope": "17O", "quadrupole_coupling_size_MHz": 15.9, "highest_NQR_line_MHz": 4.66}, "N1": {"Vzz_1e21_V_per_m2": -7.9, "asymmetry": 0.23, "Vzz_axis": "at 59° to its shortest bond (to C)", "isotope": "14N", "quadrupole_coupling_size_MHz": 3.9, "highest_NQR_line_MHz": 3.15}, "N2": {"Vzz_1e21_V_per_m2": 3.87, "asymmetry": 0.08, "Vzz_axis": "towards a neighbouring O", "isotope": "14N", "quadrupole_coupling_size_MHz": 1.91, "highest_NQR_line_MHz": 1.47}}}, "structure": {"cell": {"a": 6.339, "b": 7.086, "c": 15.904, "alpha": 86.34, "beta": 79.4, "gamma": 70.94}, "sites": [["C", "2i", 0.017, 0.438, 0.1637], ["C", "2i", 0.0669, 0.2578, 0.4454], ["C", "2i", 0.0921, 0.97, 0.6415], ["C", "2i", 0.0935, 0.6395, 0.8873], ["C", "2i", 0.0945, 0.4843, 0.7564], ["C", "2i", 0.116, 0.0552, 0.3231], ["C", "2i", 0.1404, 0.8934, 0.1847], ["C", "2i", 0.1964, 0.1702, 0.3696], ["C", "2i", 0.2131, 0.8732, 0.5662], ["C", "2i", 0.2405, 0.9711, 0.2394], ["C", "2i", 0.2539, 0.8211, 0.1052], ["C", "2i", 0.3158, 0.638, 0.8569], ["C", "2i", 0.3162, 0.4827, 0.7255], ["C", "2i", 0.4239, 0.5616, 0.7769], ["C", "2i", 0.43, 0.0989, 0.8723], ["C", "2i", 0.4376, 0.3898, 0.6422], ["C", "2i", 0.4613, 0.9719, 0.2079], ["H", "2i", -0.031, 0.8897, 0.2032], ["H", "2i", 0.0102, 0.4253, 0.7161], ["H", "2i", 0.1295, 0.3435, 0.4831], ["H", "2i", 0.1696, 0.2752, 0.0214], ["H", "2i", 0.161, 0.0676, 0.6692], ["H", "2i", 0.1898, 0.435, 0.1399], ["H", "2i", 0.1843, 0.7608, 0.06], ["H", "2i", 0.2618, 0.0975, 0.9004], ["H", "2i", 0.2828, 0.652, 0.441], ["H", "2i", 0.3559, 0.1974, 0.3475], ["H", "2i", 0.3768, 0.8868, 0.5376], ["H", "2i", 0.4001, 0.6938, 0.8983], ["H", "2i", 0.4032, 0.4418, 0.2465], ["H", "2i", 0.4476, 0.9706, 0.7545], ["O", "2i", -0.0055, 0.7181, 0.9647], ["O", "2i", 0.3685, 0.5749, 0.3842], ["O", "2i", 0.3668, 0.2866, 0.6027], ["O", "2i", 0.43, 0.2426, -0.0012], ["N", "2i", 0.1369, 0.7596, 0.5237], ["N", "2i", 0.4676, 0.8251, 0.0771]], "relaxed_in": "r²SCAN+rVV10", "starting_structure": "a measured one from the Crystallography Open Database"}, "ground_state": {"method": "r²SCAN+rVV10", "program": "dft", "energy_above_hull_meV_per_atom": 243, "magnetic_order": "none"}, "notes_on_the_results": {"notes": ["By Löwdin's projections, N1's p orbital along the axis of Vzz holds 1.53 electrons, and the two across it 1.18 each on average; N2's p orbital along the axis of Vzz holds 1.03 electrons, and the two across it 1.26 each on average. These counts move charge from anions to cations, so they compare only between sites with like neighbours, and to about 0.03 electron. In our tests such counts followed large changes of a gradient, but not always those of about 10%.", "The remaining notes are on the crystal's structure and ground state.", "Its volume ends 7% smaller than in the measured structure from which it began. The calculation leaves out thermal and zero-point expansion."]}, "run_times": {"this_property": ["r²SCAN+rVV10 single point with electric field gradients (74 atoms, 72 k-points): 41 s on 16 vCPUs (AMD EPYC).", "r²SCAN+rVV10 single point (74 atoms, 72 k-points): 78 s on 16 vCPUs (Intel Xeon).", "Together these used 32 vCPU-minutes."]}}